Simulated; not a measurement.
{"material": "amorphous Zr₇₈P₂₂", "nominal_atomic_percent": {"P": 22.0, "Zr": 78.0}, "how_its_cells_were_made": "The learned potential PET-MAD-S 1.6 cooled 6 melts of about 100 atoms (starting temperature 2300 to 2600 K) at 26 to 28 K/ps, with its pressure corrected to DFT's, to 45% of their starting temperature, and then to 300 K in a few ps. VASP, in r²SCAN at one k-point, without spin, then relaxed each glass's atoms and volume at 0 K. So fast a quench leaves more disorder than a real glass has, and the composition may really crystallise or unmix.", "cell": "Number 1 of 6. One cell's values scatter about the glass's.", "atoms_in_the_cell": {"P": 22, "Zr": 78}, "structure": {"method": "A learned potential's quench, relaxed in r²SCAN by VASP.", "cubic_cell_side_angstrom": 12.756, "positions_angstrom": {"P": [[1.51, 1.36, 6.03], [3.44, 4.91, 7.5], [11.72, 0.16, 3.91], [4.04, 12.12, 12.5], [11.12, 6.97, 9.03], [0.06, 9.33, 4.57], [2.93, 9.14, 1.73], [8.4, 11.15, 4.12], [6.8, 6.41, 9.9], [2.72, 8.91, 10.66], [9.14, 10.82, 11.86], [3.03, 6.89, 3.8], [11.35, 11.18, 7.86], [4.01, 4.39, 11.52], [7.71, 7.72, 0.68], [1.22, 5.51, 10.92], [8.52, 5.16, 6.74], [3.39, 2.91, 3.68], [6.49, 8.51, 6.91], [12.6, 3.56, 7.77], [12.29, 10.36, 1.18], [8.07, 0.58, 7.69]], "Zr": [[4.39, 1.72, 11.29], [7.65, 1.71, 10.28], [8.41, 8.6, 3.07], [12.28, 0.34, 1.14], [9.17, 4.1, 4.34], [5.28, 3.72, 9.22], [1.59, 4.03, 5.78], [12.03, 4.99, 3.69], [3.45, 6.41, 9.73], [9.4, 6.56, 11.28], [4.54, 3.9, 1.31], [11.7, 11.47, 11.65], [9.75, 5.92, 1.78], [2.77, 9.51, 4.49], [0.91, 6.92, 5.25], [1.5, 3.31, 12.53], [11.95, 8.69, 7.1], [9.77, 3.68, 12.05], [11.1, 5.44, 6.75], [9.03, 9.51, 6.07], [6.15, 0.82, 1.07], [2.28, 8.97, 7.98], [0.11, 7.94, 10.8], [6.98, 5.48, 2.15], [2.61, 6.92, 0.02], [10.05, 2.47, 8.07], [9.95, 12.52, 6.07], [4.0, 7.41, 6.28], [6.78, 3.88, 11.94], [10.32, 9.44, 9.73], [1.79, 10.49, 12.59], [11.49, 1.69, 11.11], [5.16, 7.82, 2.52], [6.66, 12.66, 5.44], [1.26, 11.34, 2.9], [11.67, 2.26, 5.53], [3.01, 1.12, 1.51], [6.62, 11.8, 11.41], [9.62, 12.34, 9.57], [7.58, 8.89, 11.04], [6.02, 5.71, 7.43], [5.97, 2.27, 3.74], [4.82, 5.03, 4.41], [7.4, 6.85, 5.01], [1.9, 4.89, 2.55], [8.47, 4.47, 9.26], [5.28, 8.56, 9.25], [4.5, 11.18, 2.29], [11.28, 3.06, 1.83], [10.3, 8.8, 0.46], [0.92, 1.85, 3.45], [0.78, 10.81, 9.44], [5.63, 6.54, 12.24], [4.22, 2.57, 6.38], [7.29, 2.84, 6.59], [9.21, 0.53, 0.09], [0.5, 8.09, 2.22], [9.11, 0.8, 3.3], [0.95, 6.08, 8.17], [8.15, 2.95, 1.72], [10.82, 10.57, 3.33], [10.72, 7.48, 4.32], [12.37, 5.76, 0.34], [4.42, 10.78, 6.89], [3.46, 0.14, 4.59], [7.65, 10.72, 1.43], [2.6, 0.28, 8.13], [4.79, 9.39, 12.46], [12.5, 0.92, 8.37], [11.74, 4.57, 10.04], [7.24, 10.78, 8.24], [3.97, 11.21, 9.99], [6.11, 9.79, 4.66], [0.44, 11.7, 5.89], [8.61, 7.44, 8.19], [5.5, 0.64, 8.33], [1.63, 0.55, 11.14], [2.1, 3.37, 9.38]]}}, "density": {"method": "The volume that VASP's r²SCAN gave after the learned potential's quench.", "known_error": "Against 31 measured amorphous metals it was 3% high on average, and its root-mean-square error in a change was 9%.", "g_per_cm3": 6.24}, "resistivity": {"method": "Calculated by the Kubo–Greenwood formula, in r²SCAN without spin, by our plane-wave PAW DFT code, at 500 eV on a shifted 3×3×3 mesh. The formula's delta function is broadened to a half-width of 0.1 eV at 1/e of its height. The conductivity is averaged over the axes. The structure is VASP's relaxed one, with no thermal motion, so the temperature enters only by the Fermi function. Spin–orbit coupling, localisation beyond the cell, and a real sample's impurities, voids and surfaces are left out.", "known_error": "It narrowly missed our bar on 93 measured amorphous metals with under 40% of Mn, Fe and Co. It was about 10% low on average, and the root-mean-square error of the logarithm was 26% (32% among films), against 53% for one constant. By a split made afterwards, the 71 that are based on transition metals give 21% against 28%, with 83% of clearly different pairs in the right order, where our bar is 85%. All ten that measure over 300 µΩ cm came out at 0.4 to 0.7 of that. Only one of the 93 held nitrogen, and none was a boride or phosphide of an early transition metal.", "at_300_k_microohm_cm": 181.0, "at_other_broadenings_microohm_cm": {"0.05 eV": 178.0, "0.2 eV": 176.0, "0.4 eV": 168.0}, "notes_on_the_results": {"cautions": ["Among the checked alloys that were calculated at 100 to 200 µΩ cm, one constant did as well as this method (22%), so a small difference from another such alloy may not be real."]}}, "density_of_states": {"method": "Our sums over the same levels, in r²SCAN without spin, by our plane-wave PAW DFT code, each broadened by exp(−x²/s²) with s = 0.15 eV, and counting both spins.", "known_error": "It wasn't checked against measurements. A measured Sommerfeld coefficient is larger than the bare one, by the electrons' coupling to vibrations and spins.", "at_the_fermi_level_per_ev_and_atom": 0.86}, "run_times": ["r²SCAN ground state and Kubo–Greenwood sums in our DFT code (100 atoms): 307 s on 16 vCPUs (AMD EPYC)."]}